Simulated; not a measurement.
{"formula": "Ge3N4", "space_group": "P6_3/m", "property": "point defect", "of": {"defect": "N on Ge's site"}, "method": {"name": "HSE06 supercell at one k-point, with the atoms held where r²SCAN left them after a search in PBEsol, and corrected for its size", "program": "VASP 6.6.1, with our DFT code for the band gap and the permittivities, and pydefect 0.10.1 for the correction", "known_error": "This sort of defect wasn't checked systematically, but donors' levels deeper than 0.1 eV were 0.3 eV from measured ones on average, and anion vacancies' 0.5 eV."}, "notes": ["Charges from +1 to −3 were calculated, in a supercell of 84 atoms whose images lie 10.1 Å apart. There, at one mean-value k-point, away from Γ, VASP relaxed 19 defect structures with PBEsol, and then, with r²SCAN, the best at each charge that the defect held. A relaxation stops, often at its first step in the second functional, once it is predicted to gain under 4 meV more in the first or 8 meV in the second, and that gain is counted. One that runs out of steps may have up to 50 meV left. The size correction (after Kumagai and Oba) uses a static permittivity of 9.2 to 9.4 by axis.", "Only the nearest neighbours are listed, so longer bonds may be left out.", "The remaining notes are on the crystal's structure and ground state.", "The gap in r²SCAN is typically 20 to 30% too narrow, by our tests."], "caution": "Some of these results are doubtful; see the notes after them.", "values": {"host_band_gap_eV": 3.7, "stable_charges": [1, 0, -1, -2], "transition_levels": [{"charges": "+1/0", "above_valence_band_eV": 0.87, "below_conduction_band_eV": 2.83}, {"charges": "0/-1", "above_valence_band_eV": 1.95, "below_conduction_band_eV": 1.75}, {"charges": "-1/-2", "above_valence_band_eV": 2.79, "below_conduction_band_eV": 0.91}]}, "structure": {"cell": {"a": 8.044, "c": 3.08}, "sites": [["Ge", "6h", 0.1714, 0.4063, 0.25], ["N", "2c", "1/3", "2/3", 0.25], ["N", "6h", 0.3306, 0.3028, 0.25]], "relaxed_in": "r²SCAN", "starting_structure": "a calculated one from the Materials Project"}, "ground_state": {"method": "r²SCAN", "program": "our DFT code", "energy_above_hull_meV_per_atom": 0, "magnetic_order": "none"}, "notes_on_the_results": {"notes": ["VASP then ran HSE06 on five of the defect's structures and on the perfect cell, with the atoms held. Those are the states that were stable in r²SCAN or might become so, and the hybrid hasn't tested any other charge. The valence-band top is the perfect cell's highest level, moved by r²SCAN's step from its k-point to the true top, and the gap of 3.7 eV is HSE06's by our DFT code.", "As the Fermi level rises through the gap, the defect's charge goes from +1 to 0, then −1, then −2. (+1/0) lies 0.87 eV above the valence-band top and 2.83 eV below the conduction-band bottom. (0/−1) lies 1.95 eV above the valence-band top and 1.75 eV below the conduction-band bottom. (−1/−2) lies 2.79 eV above the valence-band top and 0.91 eV below the conduction-band bottom.", "Counting from the valence-band top, the study from r²SCAN's energies, in the same gap, has (+1/0) at 0.99 eV; (0/−1) at 1.90 eV; (−1/−2) at 2.68 eV.", "At a charge of +1, it has 3 N at 1.35 to 1.39 Å, where Ge had 4 N at 1.84 Å (of which 1 N is now 2.50 Å away), and lies 0.6 Å off the site, and one Ge atom has moved 0.8 Å towards the defect's site. At a charge of 0, with one unpaired electron and 51% of the atoms' spin on one N, it has 3 N at 1.37 to 1.41 Å, where Ge had 4 N at 1.84 Å (of which 1 N is now 2.57 Å away), and lies 0.6 Å off the site, and one Ge atom has moved 0.9 Å towards the defect's site. At a charge of −1, it has 3 N at 1.37 to 1.53 Å, where Ge had 4 N at 1.84 Å (of which 1 N is now 2.83 Å away), and lies 0.9 Å off the site, and one Ge atom has moved 1.0 Å towards the defect's site. At a charge of −2, with one unpaired electron and 59% of the atoms' spin on one N, it has 2 N at 1.37 Å, where Ge had 4 N at 1.84 Å (of which 2 N are now 2.54 to 3.17 Å away), and lies 1.4 Å off the site, and one Ge atom has moved 1.1 Å towards the defect's site.", "At a charge of +1, HSE06 leaves a force of 1.2 eV/Å, net of any in the perfect cell, on an atom, so that state might gain up to some tenths of an eV by relaxing.", "HSE06 often makes so wide a gap too narrow, by a few tenths of an eV or, in the widest, by over 2 eV, so levels may lie further from one edge or both than is given, and one just inside the true gap may be missed."]}, "run_times": {"this_property": ["Our DFT code, r²SCAN single point (14 atoms, 72 k-points): 7 s on 4 vCPUs (AMD EPYC).", "Our DFT code, HSE06 single point (14 atoms, 72 k-points): 19 s on 16 vCPUs (AMD EPYC).", "Our DFT code, r²SCAN single point with band energies (14 atoms, 160 k-points, bands at 4 k-points): 11 s on 4 vCPUs (AMD EPYC).", "Our DFT code, r²SCAN DFPT Γ-point phonons, permittivity and Born charges with their ground state (14 atoms, 144 k-points, further k-points of its own for the field's response): 40 s on 16 vCPUs (AMD EPYC).", "pydefect, finite-size charge corrections, 24 runs: 2 to 3 s each on 4 vCPUs (AMD EPYC), summing to 57 s.", "Its runs, timed or not, include those on the perfect crystal, and the semilocal search for the defect's structures."]}}